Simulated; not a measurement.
{"series": "MoBr4* + H* → MoBr3* + HBr*, on the clean faces of conductors", "what_changes": "the face", "about": "These values are gathered from the members' own records, and the series may have further members that aren't given here. A pair of members is compared in the methods that have both. The methods disagree on it if two put it in opposite orders, each by more than any stated margin, and it's otherwise too close to tell if one is within that margin. Signs are counted likewise. A percentage is null where the mean size is within the margin. Agreement between methods doesn't show that they're right.", "quantities": [{"quantity": "the reaction's energy, in eV", "methods_and_checks": ["Plane-wave PAW DFT. rev-vdW-DF2 made the structures and vibrations, from starts that learned potentials proposed, and r²SCAN+rVV10, optB88-vdW and RPBE are single points on those structures. optB88-vdW is close kin to rev-vdW-DF2, so their agreement shows little, and RPBE has no dispersion, so it binds large fragments too weakly. A star marks what is adsorbed. Each fragment is alone in its cell on a clean face, where a film that grows is crowded and rough. Energies are electronic, with no zero-point energy unless they say so. Against 9 binding energies of H, O and small molecules on Ru, Rh and Ir, derived from measurements, the mean absolute error was 0.33 eV (29% of the mean size) in rev-vdW-DF2, 0.49 (43%) in r²SCAN+rVV10, 0.33 (29%) in optB88-vdW and 0.29 (25%) in RPBE. In rev-vdW-DF2, all of them were too strong. RPBE's error is mostly that of NH₃ and two alkanes, which it binds too weakly or not at all. In rev-vdW-DF2, 7 differences between them of over 0.2 eV (0.61 on average) were 25% off, and 100% had the right sign. So rev-vdW-DF2 missed our pass mark (0.2 eV and 25%, with differences under 50% off and 85% right in sign). Trends between faces are barely tested. No measured case had a halogen, a precursor or a large ligand, or was on Mo or a compound. In all 26 whole reactions that were checked against tabulated enthalpies (of metal halides, carbonyls and RuO₄), all four methods put the way from the gaseous precursor to the film too far uphill, by a mean 1.6 to 1.9 eV a molecule (47% to 57% of the mean size). Their spread doesn't show this error, and how it's shared among the steps is unknown."], "members": [{"member": "Mo₃Si(110)", "rev-vdW-DF2": 0.4, "r²SCAN+rVV10": 0.45, "optB88-vdW": 0.42, "RPBE": 0.37}, {"member": "Mo₅Si₃(110)", "rev-vdW-DF2": -0.19, "r²SCAN+rVV10": -0.14, "optB88-vdW": -0.08, "RPBE": -0.15}, {"member": "hexagonal MoSi₂(10-11)", "note": "MoBr4* moves an atom of the slab by 1.02 Å, so it doesn't simply lie on the face as that was cut. MoBr3* moves an atom of the slab by 1.16 Å, so it doesn't simply lie on the face as that was cut.", "rev-vdW-DF2": 1.06, "r²SCAN+rVV10": 1.27, "optB88-vdW": 0.97, "RPBE": 0.73}, {"member": "tetragonal MoSi₂(110)", "rev-vdW-DF2": 1.61, "r²SCAN+rVV10": 1.81, "optB88-vdW": 1.62, "RPBE": 1.39}, {"member": "tetragonal MoSi₂(112)", "rev-vdW-DF2": -0.25, "r²SCAN+rVV10": -0.09, "optB88-vdW": -0.08, "RPBE": -0.41}]}, {"quantity": "the barrier, as the rise from the reactants to the highest of them, the top and the products, in eV"}]}